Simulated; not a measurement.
{"property": "capture of carriers at a defect's level", "host": "monoclinic HfO₂", "formula": "HfO2", "space_group": "P2_1/c", "defect": "Si on a site of Hf next to Ti on a site of Hf", "symbol": "Si_Hf–Ti_Hf", "level": "(-1/-2)", "method": "Every value is calculated by DFT, and not measured, in our plane-wave PAW DFT code. Each is under its method's name: the screened hybrid HSE06; DD-r²SCAN, which is r²SCAN with a share of 1/ε∞ = 0.22 of unscreened exact exchange; the middle-range hybrid HISS; or plain r²SCAN, whose gap is too narrow. The cell has 144 sites, on r²SCAN's lattice, with one mean-value k-point and smooth cutoffs centred on 510 eV (HSE06 and HISS) and 540 eV (DD-r²SCAN and r²SCAN). Each charge's start came from a search of many sites, shapes and spins in r²SCAN and HSE06, on an earlier build. HSE06 relaxed those starts. To find two states that a downhill path joins, one charge's structure is then given the other charge and relaxed. Each method relaxed both states at those spins, and followed each along the line through the minima, with closed shells kept unpolarised. Lower electronic states were searched for at both minima's structures, and not at the other points. The points take a looser SCF tolerance than the default, which moved a test's energy by under 0.2 meV. Where the carrier leaves its orbital on the defect, the difference of the two curves is extended as a straight line. Levels have Kumagai and Oba's correction (Phys. Rev. B 89, 195205), and count from that method's own band edges. The ions beyond the cell are added, as a second vibration that a point charge displaces, to the relaxation energies, Huang–Rhys factors, light, barriers and cross-sections. Cross-sections follow Alkauskas, Yan and Van de Walle (Phys. Rev. B 90, 075202), on each method's anharmonic curves. All take HSE06's electron–phonon coupling with the bands within 26 meV of the edge, uncorrected for the cell's charge, and a point charge's Sommerfeld factor at HSE06's harmonic mean mass. That analysis is by our own code. There is no spin–orbit coupling, dispersion term, vibrational entropy or narrowing of the gap by vibrations.", "lab_check": {"result": "This kind missed most of the marks that were set before it was compared with measurements. Only its levels passed. The figures are HSE06's, mostly for Si, Ge and GaN, and no gate oxide or silicon nitride was checked.", "levels": "Passed in HSE06 and DD-r²SCAN, and missed in the other two. 55 of 57 were found, and missed by 0.13 eV on average (10% of the gap), and by up to 0.67. DD-r²SCAN's missed by 0.13, HISS's by 0.18 and r²SCAN's by 0.28. Differences within a host missed by 0.14 eV, which is 90% of their mean size, though those over 0.2 eV had the right sign in 93% of pairs. The only three in oxides (Ga₂O₃ and ZnO) were all about 0.4 eV too shallow (34 to 71% of their depth). HSE06's gaps of GaN and AlN are 8% too narrow, and the other hybrids' 5 to 16% too wide. Oxides' gaps may be further off.", "relaxation_energies": "Missed. 20 were too large by 0.17 eV on average (53% of the measured mean), as an offset and not a factor, and the other hybrids' were larger still. In GaN about 0.07 eV of that comes from how the measured ones are defined. Changes within a host were good to 28%, and those over 0.1 eV had the right sign in 96% of pairs. Ten phonon energies were 37% too low, largely as they leave out the ions beyond the cell.", "light": "Missed. All 16 energies were too low, by 0.45 eV on average (17%; DD-r²SCAN's missed by 12% and HISS's by 11%) and by up to 1.3 in ZnO, though changes over 0.2 eV within a host all had the right sign. Ten widths in GaN were within 11% on average, but their order was unreliable.", "cross_sections": "Missed badly. 30 of 44 got a value. The 16 that release under three times their relaxation energy were off by a median factor of 10, and by up to 10⁵. The other 14 were off by a median factor of about 6,000, and by up to 10¹⁰ or more, nearly all too low, as were all 7 at attractive centres.", "barriers": "Missed. The cross-sections' own had a value for only 11, which missed by 0.02 eV on average, or as much as their size. Of the 16 classical barriers on the curves, 8 were under 0.1 eV, and the rest were 0.12 to 2.3 eV. So a high barrier or a small cross-section here doesn't show that the real capture is slow."}, "known_error": "A random sample, of 69 levels of 25 defects, was repeated in HSE06 in a cell about twice as large, at one k-point. In gaps over 2 eV the levels moved by 0.3% of the gap on average, the relaxation energies by 1.5% of their mean and the barriers by 5% of theirs. In narrower gaps those were 1.3%, 7% and 27%, the last mostly in a few cases. Cross-sections typically moved under twofold, but at worst by over 10⁵ (in Ge). By the later, fuller set of those repeats, about one in nine distances between the minima, and one in seven Huang–Rhys factors, moved by 10% or more. Searching 26 crossings in all coordinates changed their barriers by about 20% of their mean, and lowered 5 by over 0.1 eV. In a small cell, VASP's HSE06 repeated 172 sums of the two relaxation energies to 0.3% of their mean in the wider gaps, and to 0.5% in the narrower. In one more it ended in another electronic state, and was 55% higher. A barrier that rests on an extended curve is rough. Searching 61 defects again, with three times the random moves, found a lower state at 7 of their 183 stable charges (4%).", "definitions": "Q is the mass-weighted distance along the straight line from the higher charge's minimum (x = 0) to the lower's (x = 1). A charge's relaxation energy is its energy at the other's structure above its own minimum. Its phonon energy is from the cell's curvature along Q about that minimum, and its Huang–Rhys factor counts the phonons in its relaxation. A barrier on the curves is the least classical energy at which the two states meet, with the carrier at its band's edge. Tunnelling or a crossing off the line can make a real activation energy far lower, and a repulsive centre's field adds to it. Marcus's is (released − λ)²/4λ, for the mean relaxation energy λ, where the two are within twofold. A capture is inverted if it releases more than the final charge's relaxation energy. Light's energies are vertical ones, between the level and that band's edge. They're given where they lie in the gap and both charges keep the carrier on the defect, and don't show that it glows. A width is at half height, for a Gaussian. It takes one vibration along the line for all those in the cell, and so is narrower than they would give wherever soft and stiff ones both take part. A cross-section is for direct capture by many phonons alone, into one final structure, and is the coefficient over √(3kT/m), with the density-of-states mass. It leaves out capture through excited or hydrogen-like states, other vibrations, Auger capture and light, so a real one can be far larger. The carrier is taken to be in its band, though many oxides trap holes by themselves. A host's atom between the sites, with an empty site beside it, has sometimes just swung aside by about 1 Å, with its bonds whole. A small v is a vacancy.", "notes_with_values_in_HSE06_unless_they_name_another_method": ["In this host HSE06 traps a hole with no defect, about 0.11 eV from its band's edge. So a defect binds one only by as much as its level is deeper than that.", "Some of these results are doubtful; see the notes after them."], "band_gap_eV": {"HSE06": 5.72, "DD-r²SCAN": 6.58, "HISS": 6.58, "r²SCAN": 4.59}, "level_above_valence_band_eV": {"HSE06": 4.7, "DD-r²SCAN": 5.01, "HISS": 5.28, "r²SCAN": 3.86}, "distance_between_the_minima_u½Å": {"HSE06": 5.75, "DD-r²SCAN": 5.92, "HISS": 5.93, "r²SCAN": 5.67}, "longest_move_of_an_atom_Å": {"HSE06": 0.56, "DD-r²SCAN": 0.58, "HISS": 0.57, "r²SCAN": 0.56}, "part_of_each_relaxation_energy_from_ions_beyond_the_cell_eV": 0.28, "states": [{"charge": -1, "net_spin_μB": 1, "structure_in_HSE06": "One Si lies 0.61 Å from a 7-fold site of Hf, with 5 O at 1.67 to 1.94 Å and 1 Ti at 2.85 Å. One Ti lies on a 7-fold site of Hf, with 7 O at 2.00 to 2.24 Å and 1 Si at 2.85 Å. Those two atoms are 2.85 Å apart.", "relaxation_energy_eV": {"HSE06": 1.86, "DD-r²SCAN": 1.92, "HISS": 2.02}, "phonon_energy_meV": {"HSE06": 39, "DD-r²SCAN": 39, "HISS": 40, "r²SCAN": 38}, "Huang_Rhys_factor": {"HSE06": 44.0, "DD-r²SCAN": 45.0, "HISS": 47.0, "r²SCAN": 31.0}}, {"charge": -2, "net_spin_μB": 0, "structure_in_HSE06": "One Si lies 0.68 Å from a 7-fold site of Hf, with 3 O at 1.66 to 1.67 Å and 1 Ti at 2.83 Å. One Ti lies on a 7-fold site of Hf, with 7 O at 2.01 to 2.28 Å and 1 Si at 2.83 Å. Those two atoms are 2.83 Å apart.", "relaxation_is_a_rough_one_from_an_extended_curve_in": "HSE06, DD-r²SCAN, HISS and r²SCAN", "relaxation_energy_eV": {"HSE06": 1.97, "DD-r²SCAN": 2.26, "HISS": 2.41, "r²SCAN": 1.71}, "phonon_energy_meV": {"HSE06": 24, "DD-r²SCAN": 25, "HISS": 26, "r²SCAN": 24}, "Huang_Rhys_factor": {"HSE06": 72.0, "DD-r²SCAN": 82.0, "HISS": 86.0, "r²SCAN": 63.0}}], "electron_capture": {"reaction": "Si_Hf–Ti_Hf(-1) + e⁻ → Si_Hf–Ti_Hf(-2)", "centre": "repulsive", "energy_released_eV": {"HSE06": 1.02, "DD-r²SCAN": 1.57, "HISS": 1.3, "r²SCAN": 0.72}, "barrier_rests_on_an_extended_curve_in": "HSE06, DD-r²SCAN, HISS and r²SCAN", "barrier_on_the_curves_eV": {"r²SCAN": "0.1 to 0.3, by where the extension begins"}, "absorbed_light_that_frees_the_carrier_eV": {"HSE06": 2.88, "DD-r²SCAN": 3.49, "HISS": 3.32, "r²SCAN": 2.05}, "direct_multiphonon_cross_section_at_300_K_cm²": {"HSE06": 2.2e-19, "DD-r²SCAN": 1e-17, "HISS": 9.1e-20}, "its_range_among_the_hybrids_in_decades": 2.0, "in_HSE06": {"coupling_eV_per_u½Å": 0.02, "coupling_taken_at": "Si_Hf–Ti_Hf(-2)", "Sommerfeld_factor_at_300_K": 0.009, "coefficient_at_300_K_cm³_per_s": 2.1e-12, "cross_section_cm²": {"150 K": 8.4e-22, "450 K": 2.8e-18}, "its_activation_energy_near_300_K_eV": 0.18}}, "hole_capture": {"reaction": "Si_Hf–Ti_Hf(-2) + h⁺ → Si_Hf–Ti_Hf(-1)", "centre": "attractive", "energy_released_eV": {"HSE06": 4.7, "DD-r²SCAN": 5.01, "HISS": 5.28, "r²SCAN": 3.86}, "barrier_on_the_curves_eV": {"HSE06": "not found, as the level stops moving", "DD-r²SCAN": "not found, as the level stops moving", "HISS": "not found, as the level stops moving", "r²SCAN": "not found, as the level stops moving"}, "emitted_light_eV": {"HSE06": 2.84, "DD-r²SCAN": 3.09, "HISS": 3.25, "r²SCAN": 2.54}, "its_width_at_0_K_eV": {"HSE06": 0.4, "DD-r²SCAN": 0.41, "HISS": 0.42}, "no_cross_section": "The curves give none."}, "agreement_between_methods": {"the_level_lies": {"in the gap's upper half": "HSE06, DD-r²SCAN, HISS and r²SCAN"}, "the_electron's_capture_is": {"not inverted": "HSE06, DD-r²SCAN, HISS and r²SCAN"}, "the_hole's_capture_is": {"inverted": "HSE06, DD-r²SCAN, HISS and r²SCAN"}, "range_of_λ_among_the_hybrids_as_percent_of_its_mean": 15}, "atoms_in_HSE06": {"orbital_that_takes_the_carrier": "By Löwdin's projections at x = 0.4 and one k-point, which can make like atoms differ, it has 49% on Si1 (mostly s) and 6% on Hf2 (mostly d), and 4% on the half of the atoms that is furthest from the defect.", "bonds_and_near_distances_that_change_most_Å_from_-1_to_-2": ["O4–Si1 1.841 → 2.691", "O5–Si1 1.941 → 2.769", "O5–Hf3 2.388 → 2.149", "Hf2–O4 2.355 → 2.142", "Hf4–O5 2.223 → 2.055", "Hf1–O4 2.289 → 2.138"], "columns": "atom | place at x = 0, in Å from the defect's middle | move to x = 1, in Å | moments at x = 0 and 1, in μB | Bader charges likewise", "nearest_atoms": ["Si1 | -1.11 0.27 -0.84 | 0.32 0.10 -0.30 | 0.01 -0.56 | 3.25 2.51", "Ti1 | 1.11 -0.27 0.84 | 0.01 0.00 -0.01 | 0.87 0.87 | 2.09 2.09", "O1 | -0.56 0.86 0.62 | -0.03 0.06 -0.20 | 0.01 -0.04 | -1.51 -1.53", "O2 | 0.19 -0.81 -1.03 | 0.22 0.04 -0.06 | 0.01 -0.06 | -1.50 -1.52", "O3 | -0.43 1.48 -1.93 | 0.22 0.15 -0.14 | 0.00 -0.06 | -1.52 -1.55", "O4 | -2.66 1.22 -0.52 | -0.45 0.21 0.26 | 0.00 -0.03 | -1.51 -1.38", "O5 | -2.25 -1.17 -0.23 | -0.34 -0.29 0.12 | 0.00 -0.03 | -1.48 -1.37", "O6 | -0.04 -1.76 1.53 | -0.05 0.04 -0.01 | 0.01 0.01 | -1.34 -1.35", "O7 | 2.57 -1.36 -0.18 | 0.06 -0.01 0.00 | 0.01 0.01 | -1.40 -1.40", "O8 | 1.70 1.24 2.25 | 0.00 -0.03 -0.03 | 0.02 0.01 | -1.40 -1.40", "O9 | 2.24 -1.31 2.46 | -0.02 0.01 -0.01 | 0.01 0.01 | -1.40 -1.40", "O10 | 2.14 1.30 -0.38 | 0.03 0.04 -0.02 | 0.01 0.01 | -1.40 -1.40", "Hf1 | -1.81 2.39 1.25 | -0.07 -0.04 -0.02 | 0.00 -0.01 | 2.77 2.77", "Hf2 | -4.00 -0.23 0.77 | -0.02 0.01 0.00 | 0.00 -0.01 | 2.76 2.77", "Hf3 | -3.55 -2.32 -1.87 | -0.03 -0.02 0.07 | 0.00 -0.01 | 2.77 2.77", "Hf4 | -1.76 -2.78 1.22 | -0.06 -0.03 0.01 | 0.00 0.00 | 2.76 2.75"]}, "curves_in_HSE06": {"columns": "x | Q in u½Å | the cell's energy in eV above its own minimum, of Si_Hf–Ti_Hf(-1) | of Si_Hf–Ti_Hf(-2). Brackets mark a point that the curve leaves out, as one charge's electrons are changing their state there or before it, and a dash one that wasn't obtained.", "points": ["-0.48 | -2.75 | 2.661 | (3.847)", "-0.38 | -2.19 | 1.450 | (2.639)", "-0.27 | -1.57 | 0.629 | (1.819)", "-0.20 | -1.13 | 0.292 | (1.480)", "0.00 | 0.00 | 0.000 | (1.146)", "0.20 | 1.15 | 0.168 | (1.020)", "0.40 | 2.30 | 0.511 | 0.699", "0.60 | 3.45 | 0.890 | 0.343", "0.80 | 4.60 | 1.251 | 0.091", "1.00 | 5.75 | 1.573 | 0.000", "1.25 | 7.20 | 1.911 | 0.154", "1.49 | 8.59 | 2.417 | 0.606", "1.75 | 10.04 | 3.244 | 1.400", "2.01 | 11.58 | 4.464 | 2.598"]}, "host_crystal": {"primitive_cell_Å": ["5.1136 0.0000 -0.0068", "0.0000 5.1816 0.0000", "-0.8647 0.0000 5.2237"], "supercell_matrix": [[-1, 2, -1], [1, 2, 1], [2, -1, -1]], "nearest_image_Å": 12.4, "means_over_directions_in_r²SCAN": {"optical_permittivity": 4.55, "static_permittivity": 17.6, "mean_longitudinal_optical_phonon_meV": 83}, "masses_of_one_band_and_valley_in_HSE06": {"electron": {"density_of_states": 1.6, "harmonic_mean": 1.3}, "hole": {"density_of_states": 3.1, "harmonic_mean": 2.7}}}, "notes_on_the_results": {"notes_with_values_in_HSE06_unless_they_name_another_method": ["This Si_Hf–Ti_Hf(-1) lies 0.22 eV above the lowest that was found at that charge, and so is metastable. The level between the two charges' lowest states is at 4.91 eV from the valence band's edge.", "In the search for starts Si_Hf–Ti_Hf(-2) had another spin within 0.1 eV, so its spin is undecided.", "In r²SCAN the search's lowest Si_Hf–Ti_Hf(-2) had a net spin of 2 μB, but that method's values here are at HSE06's spin.", "Si_Hf–Ti_Hf(-2) has opposed moments, and may be a broken-symmetry stand-in for its true spin state.", "In HSE06, DD-r²SCAN, HISS and r²SCAN the level stops moving along the line before it reaches the valence band. An excited state, which an extended curve may follow, or other motions could still take it there, so this doesn't show that holes are captured slowly.", "In DD-r²SCAN the curves leave out one or more points at or between the minima, from where the energy or slope breaks from their trend, so barriers beyond that are less sure.", "In HISS the carrier changes its orbital on the defect between the minima. The curves keep to one orbital, so barriers beyond that change are less sure."]}, "run_times": ["HSE06 relaxation and search for lower electronic states in our DFT code, 4 runs (144 atoms): 57 to 84 s each on one H100.", "HSE06 in our DFT code: both charges' relaxations, the points of both curves, and the searches for lower electronic states (144 atoms): 438 s on one H100.", "HSE06 relaxation of the perfect supercell, and band edges in the primitive cell, in our DFT code (144 atoms): 19 s on one H200.", "HSE06 electron–phonon couplings with the band edges in our DFT code (144 atoms): 261 s on one H100.", "DD-r²SCAN in our DFT code: both charges' relaxations, the points of both curves, and the searches for lower electronic states (144 atoms): 595 s on one H100.", "DD-r²SCAN relaxation of the perfect supercell, and band edges in the primitive cell, in our DFT code (144 atoms): 17 s on one H200.", "HISS in our DFT code: both charges' relaxations, the points of both curves, and the searches for lower electronic states (144 atoms): 620 s on one H100.", "HISS relaxation of the perfect supercell, and band edges in the primitive cell, in our DFT code (144 atoms): 49 s on one H200.", "r²SCAN in our DFT code: both charges' relaxations, the points of both curves, and the searches for lower electronic states (144 atoms): 2,085 s on 32 vCPUs (Intel Xeon 6975P-C).", "r²SCAN relaxation of the perfect supercell, and band edges in the primitive cell, in our DFT code (144 atoms): 20 s on 32 vCPUs (AMD EPYC)."]}